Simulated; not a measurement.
{"formula": "CaFeGe2O6", "space_group": "C2/c", "property": "electric field gradients and quadrupole couplings", "method": {"name": "r²SCAN+U (U = 2.5 eV on Fe)", "program": "dft", "known_error": "In our tests on 74 crystals, none a known magnet or with a U, 83 quadrupole couplings lay typically 10% from the measured ones, but small ones can be far off, and in four salts with nearly degenerate d orbitals Fe's Mössbauer splittings were mostly 1.6 to 3 times too large."}, "notes": ["The gradients are for atoms at rest. Vzz is the tensor's principal value of largest size. A coupling is the size of eQVzz/h, for the isotope's tabulated quadrupole moment Q (Stone, IAEA, INDC(NDS)-0833, 2021). A site's number counts its element's sites in the structure's order.", "The gradients are those of the magnetic state, whose order, uneven filling of the orbitals or slight distortion can give a site a gradient or an asymmetry that the structure's symmetry forbids. Where it makes a site's atoms differ, the largest is given. An NQR line leaves out the hyperfine field of that order, which would split it.", "The remaining notes are on the crystal's structure and ground state.", "In our tests on oxides, the gap in r²SCAN with a U missed measured ones by 0.5 eV on average, and was about as often too wide as too narrow.", "r²SCAN+U can choose the wrong magnetic order, or give one to a crystal that really has none."], "caution": "Some of these results are doubtful; see the notes after them.", "structure": {"cell": {"a": 10.188, "b": 9.056, "c": 5.434, "beta": 103.83}, "sites": [["Ca", "4e", 0, 0.1948, 0.25], ["Fe", "4e", 0, 0.588, 0.25], ["Ge", "8f", 0.2139, 0.0985, 0.7714], ["O", "8f", 0.1116, 0.4053, 0.142], ["O", "8f", 0.1323, 0.258, 0.652], ["O", "8f", 0.1427, 0.0332, 0.0234]], "relaxed_in": "r²SCAN+U (U = 2.5 eV on Fe)", "starting_structure": "a calculated one from the Materials Project"}, "values": {"sites": {"Ca": {"Vzz_1e21_V_per_m2": -2.68, "asymmetry": 0.93, "isotope": "43Ca", "quadrupole_coupling_size_MHz": 2.65, "highest_NQR_line_MHz": 0.514}, "Fe": {"Vzz_1e21_V_per_m2": 19.9, "asymmetry": 0.16}, "Ge": {"Vzz_1e21_V_per_m2": -11.5, "asymmetry": 0.55, "isotope": "73Ge", "quadrupole_coupling_size_MHz": 54.7, "highest_NQR_line_MHz": 8.89}, "O1": {"Vzz_1e21_V_per_m2": 9.86, "asymmetry": 0.22, "Vzz_axis": "towards a neighbouring Ge", "isotope": "17O", "quadrupole_coupling_size_MHz": 6.1, "highest_NQR_line_MHz": 1.81}, "O2": {"Vzz_1e21_V_per_m2": 10.4, "asymmetry": 0.14, "Vzz_axis": "towards a neighbouring Ge", "isotope": "17O", "quadrupole_coupling_size_MHz": 6.42, "highest_NQR_line_MHz": 1.92}, "O3": {"Vzz_1e21_V_per_m2": 9.93, "asymmetry": 0.59, "Vzz_axis": "at 25° to its shortest bond (to Ge)", "isotope": "17O", "quadrupole_coupling_size_MHz": 6.15, "highest_NQR_line_MHz": 1.74}}}, "ground_state": {"method": "r²SCAN+U", "program": "dft", "energy_above_hull_meV_per_atom": 6, "magnetic_order": "antiferromagnetic"}, "notes_on_the_results": {"notes": ["By Löwdin's projections, O1's p orbital along the axis of Vzz holds 1.55 electrons, and the two across it 1.79 each on average; O2's p orbital along the axis of Vzz holds 1.54 electrons, and the two across it 1.79 each on average; O3's p orbital along the axis of Vzz holds 1.52 electrons, and the two across it 1.78 each on average. These counts move charge from anions to cations, so they compare only between sites with like neighbours, and to about 0.03 electron. They can explain a change of tens of percent in a gradient, but no smaller one.", "Where the asymmetry is near 1, Vzz's sign and axis say little.", "The remaining notes are on the crystal's structure and ground state.", "The electrons with a U may settle in several states, and this is the lowest that a search found in this cell."]}, "run_times": {"this_property": ["r²SCAN+U single point with electric field gradients (40 atoms, 80 k-points, spin-polarised): 80 s on 16 vCPUs (AMD EPYC).", "r²SCAN+U single point (40 atoms, 80 k-points, spin-polarised): 97 s on 16 vCPUs (AMD EPYC).", "Together these used 47 vCPU-minutes."]}}